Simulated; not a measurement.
{"material": "GaN with Si on 6.25% of the cation sites and compensating vacancies on 2.08% of the cation sites, stress-free", "wanted": "its permittivity, stiffness and piezoelectric constants", "series": ["Wurtzites with 3 Si on cation sites and 1 cation vacancy, in a cell of 48 formula units, stress-free: the host changes", "GaN with 3 X on cation sites and 1 cation vacancy, in a cell of 48 formula units, stress-free: the element X changes", "GaN with 3n Si on cation sites and n cation vacancies, in a cell of 48 formula units, stress-free: the number n changes"], "method": "Plane-wave PAW DFT in our DFT code, at 0 K, in a neutral periodic cell of 48 formula units, Ga44Si3N48, with a smooth cutoff centred at 570 eV (510 in HSE06). Structures were searched with the learned potential PET-MAD, and relaxed on the forces of r²SCAN+rVV10. The cations are in one fixed quasi-random arrangement. Vacancies and guest anions are on the lowest sites that a search of the stress-free phase found. The cell's a and c are relaxed, and it keeps its hexagonal shape. Values in r²SCAN, PBEsol, LDA and HSE06 are each relaxed again in that functional, on its own lattice. Gaps are between the last filled and the first empty level on four k-points that include Γ, after a search for lower electronic states. Optical permittivities and Born charges are by perturbation theory, on k-points that our DFT code refines. The ions' harmonic response, the stiffness and the Berry phases are by finite differences on a shifted 2×2×2 k-mesh, and in HSE06 on those four points.", "definitions": "Permittivities are relative and at fixed strain, stiffnesses are at fixed field, and piezoelectric constants are the proper ones. All are those of one domain, with no part from moving walls, hopping defects or a change of phase. Axis 3 is c, from a cation to the anion that it bonds along c, and the tensors are averaged about it. d33f = e33/C33 and e31f = e31 − e33·C13/C33 are a clamped film's, kt² = e33²/(e33² + ε₀·ε33·C33), and the sound speed is the longitudinal one at open circuit. The effective polar frequency is that at which one vibration with all the Born charges' strength would give the ions' part of the permittivity. The shifts are means along axis 3, for a field or a strain along it, and linearity is tested only there. Coordinations are Hoppe's effective ones.", "known_errors": ["Mean errors of r²SCAN+rVV10 against measurements at room temperature, with marks that were set beforehand: undoped wurtzites' stiffness, 5% on 15 values (mark 10%); undoped wurtzites' piezoelectric constants, 17% on 6 values (mark 20%); undoped wurtzites' static permittivity, 8% on 5 values (mark 15%); d33 in wurtzite alloys other than AlScN, 57% on 4 values (mark 30%), which misses; their gain in d33, 37% on 6 changes with doping (mark 50%); wurtzites' optical permittivity, 12% on 11 values (mark 10%) and 37% on 5 changes with doping (mark 50%), which misses.", "For GaN alone, the sizes were off by these amounts: static permittivity +0 to +1% (2 values); stiffness −2 to +5% (5 values); optical permittivity +1% (1 value).", "Most alloys' measured values are films' or resonators', and laboratories differ by up to about half, so that error may not all be the method's. Strained films, GaN's piezoelectric constants and hosts other than AlN, GaN and ZnO weren't checked against measurements.", "Against denser k-meshes, in three alloys, the semilocal permittivities, stiffnesses and e33 moved by 0.2% at most, and the shears' e by under 2%.", "In 8 polar cells VASP, along our DFT code's patterns of shifts, differed on average by 12.6% in the ions' part of ε33, 1.2% in e33 and 0.3% in C33.", "In 12 nitride alloys, the standard deviation between two or three quasi-random arrangements was 0 to 8% in e33, 1 to 12% in d33f and 0 to 5% in ε33."], "phases": {"wurtzite": {"static_permittivity_33": {"r²SCAN+rVV10": 10.56, "r²SCAN": 10.64, "PBEsol": 11.22, "LDA": 10.75, "HSE06": 10.31}, "static_permittivity_11": {"r²SCAN+rVV10": 9.66, "r²SCAN": 9.71, "PBEsol": 10.24, "LDA": 9.85, "HSE06": 9.39}, "optical_permittivity_33": {"r²SCAN+rVV10": 5.45, "r²SCAN": 5.44, "PBEsol": 5.93, "LDA": 5.74, "HSE06": 5.14}, "optical_permittivity_11": {"r²SCAN+rVV10": 5.29, "r²SCAN": 5.28, "PBEsol": 5.75, "LDA": 5.57, "HSE06": 5.0}, "e33_C_per_m2": {"r²SCAN+rVV10": 0.81, "r²SCAN": 0.75, "PBEsol": 0.78, "LDA": 0.84, "HSE06": 0.79}, "e31_C_per_m2": {"r²SCAN+rVV10": -0.42, "r²SCAN": -0.39, "PBEsol": -0.41, "LDA": -0.45, "HSE06": -0.4}, "e15_C_per_m2": {"r²SCAN+rVV10": -0.31, "r²SCAN": -0.29, "PBEsol": -0.3, "LDA": -0.33, "HSE06": -0.3}, "d33_pm_per_V": {"r²SCAN+rVV10": 2.7, "r²SCAN": 2.5, "PBEsol": 2.8, "LDA": 2.8, "HSE06": 2.6}, "d31_pm_per_V": {"r²SCAN+rVV10": -1.4, "r²SCAN": -1.3, "PBEsol": -1.4, "LDA": -1.5, "HSE06": -1.3}, "d15_pm_per_V": {"r²SCAN+rVV10": -3.3, "r²SCAN": -3.0, "PBEsol": -3.3, "LDA": -3.5, "HSE06": -3.0}, "d33f_pm_per_V": {"r²SCAN+rVV10": 2.06, "r²SCAN": 1.92, "PBEsol": 2.1, "LDA": 2.12, "HSE06": 2.01}, "e31f_C_per_m2": {"r²SCAN+rVV10": -0.62, "r²SCAN": -0.57, "PBEsol": -0.6, "LDA": -0.65, "HSE06": -0.59}, "thickness_coupling_kt2_percent": {"r²SCAN+rVV10": 1.8, "r²SCAN": 1.5, "PBEsol": 1.6, "LDA": 1.8, "HSE06": 1.7}, "C33_GPa": {"r²SCAN+rVV10": 394, "r²SCAN": 390, "PBEsol": 372, "LDA": 397, "HSE06": 392}, "C11_GPa": {"r²SCAN+rVV10": 357, "r²SCAN": 354, "PBEsol": 335, "LDA": 357, "HSE06": 359}, "C12_GPa": {"r²SCAN+rVV10": 132, "r²SCAN": 128, "PBEsol": 123, "LDA": 133, "HSE06": 129}, "C13_GPa": {"r²SCAN+rVV10": 95, "r²SCAN": 92, "PBEsol": 90, "LDA": 97, "HSE06": 94}, "C44_GPa": {"r²SCAN+rVV10": 96, "r²SCAN": 96, "PBEsol": 90, "LDA": 95, "HSE06": 99}, "sound_speed_along_c_km_per_s": {"r²SCAN+rVV10": 8.23, "r²SCAN": 8.2, "PBEsol": 8.01, "LDA": 8.18, "HSE06": 8.22}, "gap_eV": {"r²SCAN+rVV10": 1.35, "r²SCAN": 1.34, "PBEsol": 0.89, "LDA": 1.09, "HSE06": 2.24}, "lattice_constants_A": {"r²SCAN+rVV10": [3.161, 5.154], "r²SCAN": [3.168, 5.164], "PBEsol": [3.167, 5.165], "LDA": [3.138, 5.121], "HSE06": [3.169, 5.157]}, "what_explains_them_in_r²SCAN+rVV10": {"c_over_a": 1.63, "mean_u": 0.3766, "least_and_most_buckling_of_a_column_A": [0.48, 0.76], "volume_per_cation_site_A3": 22.3, "density_g_per_cm3": 5.932, "by_element": {"Ga": {"coordination": 4.0, "bond_A": 1.94, "bader_charge_e": 1.67, "born_charge_11_33_e": [2.64, 2.77], "shift_against_N_pm_per_MV_per_cm": 0.24, "shift_against_N_pm_per_percent_of_strain": 0.85}, "Si": {"coordination": 3.9, "bond_A": 1.766, "bader_charge_e": 3.15, "born_charge_11_33_e": [3.15, 3.18], "shift_against_N_pm_per_MV_per_cm": 0.14, "shift_against_N_pm_per_percent_of_strain": 0.6}, "N": {"coordination": 3.8, "bond_A": 1.923, "bader_charge_e": -1.73, "born_charge_11_33_e": [-2.62, -2.74]}}, "largest_shear_stress_that_the_held_shape_leaves_GPa": 0.4, "vacancies'_and_guest_anions'_sites": [{"what": "cation vacancy", "bonded_sites": ["N", "N", "N", "N"], "nearest_dopant_A": 3.2}], "effective_polar_frequency_11_33_per_cm": [554, 536], "ions'_part_of_the_permittivity_33": {"linear": 5.11, "between fields of ±1 MV/cm": 5.11}, "with_the_ions_clamped": {"e33_C_per_m2": -0.83, "C33_GPa": 474}, "ions'_part_of_e33_C_per_m2": {"linear": 1.65, "between strains of ±0.5%": 1.65}}}}, "changes": {"from": "GaN, stress-free", "the wurtzite phase's static permittivity along c": {"r²SCAN+rVV10": 0.02, "r²SCAN": 0.01, "PBEsol": 0.03, "LDA": 0.05, "HSE06": 0.03, "methods_agree_on_the_sign": "too close to tell"}, "the wurtzite phase's e33, in C/m²": {"r²SCAN+rVV10": 0.02, "r²SCAN": 0.02, "PBEsol": 0.03, "LDA": 0.03, "HSE06": 0.02, "methods_agree_on_the_sign": "yes"}, "the wurtzite phase's d33 with its plane clamped, in pm/V": {"r²SCAN+rVV10": 0.1, "r²SCAN": 0.1, "PBEsol": 0.14, "LDA": 0.14, "HSE06": 0.09, "methods_agree_on_the_sign": "yes"}, "the wurtzite phase's thickness coupling kt², in %": {"r²SCAN+rVV10": 0.2, "r²SCAN": 0.1, "PBEsol": 0.1, "LDA": 0.1, "HSE06": 0.1, "methods_agree_on_the_sign": "too close to tell"}, "the wurtzite phase's C33, in GPa": {"r²SCAN+rVV10": -10, "r²SCAN": -9, "PBEsol": -10, "LDA": -12, "HSE06": -9, "methods_agree_on_the_sign": "yes"}}, "r²SCAN+rVV10_structure_of_the_wurtzite_phase": {"cell_A": [[9.484, 0.0, 0.0], [0.0, 10.951, 0.0], [0.0, 0.0, 10.307]], "fractional_positions": {"Ga": "0.9998 0.9994 0.0002; 0.1664 0.2494 0.0018; 0.9977 0.1682 0.2518; 0.1675 0.4174 0.2537; 0.0010 0.0016 0.5014; 0.1661 0.2504 0.4992; 0.9990 0.1663 0.7507; 0.1662 0.4155 0.7501; 0.9989 0.4992 0.0006; 0.1665 0.7501 0.9997; 0.9993 0.6653 0.2503; 0.1686 0.9184 0.2514; 0.9960 0.4987 0.4990; 0.1690 0.7486 0.5004; 0.9983 0.6657 0.7493; 0.1671 0.9153 0.7481; 0.3334 0.9998 0.9997; 0.4993 0.2491 0.9989; 0.3365 0.1673 0.2525; 0.5020 0.4202 0.2554; 0.5047 0.2555 0.5009; 0.3333 0.1693 0.7483; 0.3315 0.4990 0.9989; 0.5010 0.7496 0.9985; 0.3341 0.6641 0.2501; 0.5004 0.9160 0.2524; 0.3419 0.4963 0.5004; 0.5014 0.7464 0.4958; 0.3364 0.6644 0.7499; 0.5010 0.9150 0.7468; 0.6661 0.9998 0.0002; 0.8330 0.2513 0.0012; 0.6668 0.1686 0.2511; 0.8313 0.4213 0.2576; 0.6670 0.0011 0.5001; 0.8326 0.2564 0.4985; 0.6680 0.1690 0.7508; 0.8274 0.4173 0.7461; 0.6660 0.5020 0.9956; 0.8311 0.7486 0.9987; 0.8315 0.9148 0.2523; 0.8297 0.7459 0.4957; 0.6639 0.6601 0.7450; 0.8317 0.9140 0.7490", "Si": "0.3339 0.0007 0.5001; 0.5031 0.4179 0.7516; 0.6657 0.6697 0.2504", "N": "0.9993 0.9980 0.1899; 0.1682 0.2489 0.1911; 0.0011 0.1651 0.4391; 0.1693 0.4177 0.4422; 0.0000 0.9980 0.6895; 0.1662 0.2490 0.6880; 0.9998 0.1661 0.9397; 0.1655 0.4154 0.9381; 0.0011 0.5006 0.1878; 0.1673 0.7518 0.1894; 0.0020 0.6694 0.4377; 0.1811 0.9226 0.4445; 0.9999 0.4997 0.6894; 0.1686 0.7475 0.6887; 0.9995 0.6673 0.9387; 0.1677 0.9169 0.9362; 0.3354 0.9996 0.1877; 0.5012 0.2522 0.1861; 0.3341 0.1524 0.4454; 0.4892 0.4084 0.4328; 0.3345 0.0015 0.6738; 0.4999 0.2628 0.6951; 0.3327 0.1651 0.9361; 0.4966 0.4147 0.9277; 0.3337 0.5000 0.1851; 0.5102 0.7456 0.1899; 0.3334 0.6650 0.4382; 0.4856 0.9242 0.4438; 0.3464 0.4923 0.6957; 0.5001 0.7494 0.6841; 0.3336 0.6667 0.9384; 0.4988 0.9165 0.9358; 0.6658 0.9995 0.1898; 0.8316 0.2527 0.1884; 0.6666 0.1660 0.4396; 0.8418 0.4144 0.4365; 0.6654 0.0016 0.6884; 0.8339 0.2491 0.6885; 0.6665 0.1662 0.9386; 0.8328 0.4168 0.9391; 0.6651 0.5166 0.1889; 0.8216 0.7439 0.1895; 0.6645 0.6907 0.4130; 0.8357 0.9177 0.4399; 0.6519 0.4920 0.7091; 0.8301 0.7469 0.6851; 0.6655 0.6685 0.9353; 0.8329 0.9158 0.9386"}}, "run_times": ["one phase's search with PET-MAD, and its r²SCAN+rVV10 relaxations in our DFT code, 2 runs (95 atoms): 363 to 515 s each on 8 vCPUs (AMD EPYC).", "r²SCAN+rVV10 relaxations and responses to fields and strains, for 1 phase, in our DFT code (95 atoms): 105 s on one H200.", "the phases relaxed again in r²SCAN, in our DFT code, with steps from PET-MAD (95 atoms): 64 s on 8 vCPUs (AMD EPYC).", "r²SCAN relaxations and responses to fields and strains, for 1 phase, in our DFT code (95 atoms): 73 s on one H200.", "the phases relaxed again in PBEsol, in our DFT code, with steps from PET-MAD (95 atoms): 29 s on 8 vCPUs (AMD EPYC).", "PBEsol relaxations and responses to fields and strains, for 1 phase, in our DFT code (95 atoms): 65 s on one H200.", "the phases relaxed again in LDA, in our DFT code, with steps from PET-MAD (95 atoms): 51 s on 8 vCPUs (AMD EPYC).", "LDA relaxations and responses to fields and strains, for 1 phase, in our DFT code (95 atoms): 56 s on one H200.", "HSE06 relaxations and responses to fields and strains, for 1 phase, in our DFT code (95 atoms): 215 s on one H200."]}